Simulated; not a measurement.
{"formula": "Rb3La2BiTe6", "space_group": "C2/m", "property": "Bader charges", "method": {"name": "r²SCAN+rVV10, with Bader's analysis of the density", "program": "our DFT code", "known_error": "In our tests on over 100 crystals, our DFT code's and VASP's mean charges of an element differed by 0.01 e in the median, and by about 0.3 e at most, in perchlorates, where our DFT code's match a calculation with all the electrons."}, "notes": ["A Bader charge is not an oxidation state: in a salt it's usually smaller, and in an alloy it also counts how the atoms share the space.", "Our own script averages the atoms' charges, and gives any maximum of the density on a bond between two like atoms of a non-metal or metalloid to those atoms.", "The values leave out spin–orbit coupling.", "The remaining notes are on the crystal's structure and ground state.", "Without spin–orbit coupling, the gap in r²SCAN+rVV10 of a compound of Pb, Bi or Po can be far wider than the real one, as it is in PbTe and Bi₂Te₃.", "With spin–orbit coupling a gap in r²SCAN+rVV10 is usually too narrow, so it needn't be nearer the real one than the gap without."], "structure": {"cell": {"a": 8.086, "b": 14.007, "c": 8.851, "beta": 107.75}, "sites": [["Rb", "2a", 0, 0, 0], ["Rb", "4g", 0, 0.332, 0], ["La", "4h", 0, 0.1665, 0.5], ["Bi", "2d", 0, 0.5, 0.5], ["Te", "4i", 0.2428, 0, 0.7089], ["Te", "8j", 0.2329, 0.3365, 0.7083]], "relaxed_in": "r²SCAN+rVV10", "starting_structure": "a calculated one from the Alexandria database"}, "values": {"mean_charges_e": {"Rb": 0.78, "La": 1.76, "Bi": 0.92, "Te": -1.13}, "mean_basin_volumes_Å3": {"Rb": 30.2, "La": 24.0, "Bi": 27.0, "Te": 52.0}}, "ground_state": {"method": "r²SCAN+rVV10", "program": "our DFT code", "energy_above_hull_meV_per_atom": 8, "magnetic_order": "none"}, "run_times": {"this_property": ["Our DFT code, r²SCAN+rVV10 single point with Bader charges (12 atoms, 100 k-points): 20 s on 16 vCPUs (Intel Xeon)."]}}